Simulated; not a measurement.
{"material": "amorphous SiO₂/largely crystalline HfO₂ with an oxide layer of 50% La and 50% Na, at 10.9×10¹⁴ cations/cm²", "family": "thinner and thicker dipole layers between amorphous silica and largely crystalline hafnia", "design": {"dopant": "Na", "codopant": "La", "share": 50, "cations": 12}, "added_cations_1e14_per_cm2": {"La": 5.44, "Na": 5.44}, "method": "Learned potentials made this structure. NEP89 quenched the two films, and PET-MAD relaxed them, and then, with every mass set to 25 u, melted the middle of the stack at 5000 K, held it at 3200 K for 4.5 ps, cooled it to 1400 K in 9 ps and then to 100 K, and relaxed it. r²SCAN at 500 eV (PAW, Γ point, dipole correction) then relaxed it for up to 12 steps, towards 0.12 eV/Å. Atoms tagged 0 stayed where the potentials put them, and those tagged 2 moved as one body. The undoped stacks' and crystalline oxides' values were calculated beforehand in the DFT code, with the same PAW files. A threshold shift is the vacuum step of a blank, which is the same stack with a layer of HfO₂, less this stack's. The blank's layer has as many cations as this one. What HSE06 adds to the blank is taken from a blank with eight. No cell was tested for whether bonds still join the silica to the hafnia.", "check_against_measurements": "At this dose the method failed its check. With La, Al and Y, mean shifts from the blank were 0.37 V off, where predicting no shift gives 0.29, though the three came out in the measured order. From the stack with no layer, which wasn't the check's zero, they were 0.20 V off. The measured values were interpolated or scaled from other doses, and the other elements and quantities are unchecked at this one. Measured with La alone, in other stacks: −55 mV for each 10¹⁴/cm² (Suarez-Segovia et al., IEEE Electron Device Letters), and −0.35 V from a cap of unknown dose (Sato et al., VLSI Symposium 2008). No measured shift was compared for Na.", "limits": "There is no silicon channel, gate metal or fixed charge, and the layer was put at the interface by hand. The potentials have no explicit long-range electrostatics. PET-MAD's energies favour large dipoles more than r²SCAN's do, so it probably exaggerates differences between layers. The slab's free faces can set its gap. The melt's height is fixed by an assumed volume for each oxide, which the added thickness mostly repeats.", "note": "This is one small glass. Its step scatters from glass to glass by 0.6 to 1.2 V, depending on the layer, so only the mean of many is a prediction. A state's shares are as the DFT code divides it among the atoms, and another division would give other shares.", "zero_of_the_shifts": "The blank only adds HfO₂ to HfO₂, which should shift nothing, yet its vacuum step lies 0.41 ± 0.05 V from that of the stack with no layer, for an unknown cause. So the zero of these shifts is unsure by about that much, and those from the blank were mostly more negative than the measured ones.", "threshold_shift_of_all_cells_V": {"mean": -1.613, "standard_error": 0.081, "cells": 126, "mean_from_the_stack_with_no_layer": -1.198}, "r2SCAN": {"vacuum_step_hafnia_less_silica_eV": -0.216, "slab_gap_eV": 4.226, "highest_filled_state_shares": {"O": 0.95, "Si": 0.0, "Hf": 0.04, "La": 0.0, "Na": 0.0}, "lowest_empty_state_shares": {"O": 0.59, "Si": 0.06, "Hf": 0.18, "La": 0.09, "Na": 0.08}, "threshold_shift_V": -1.498, "largest_force_left_eV_per_angstrom": 0.118, "dopants": {"La": {"effective_coordination_number": 4.56, "oxygen_bond_angstrom": 2.378, "share_of_its_oxygens_on_Si": 0.6, "share_of_its_oxygens_on_Hf": 0.44}, "Na": {"effective_coordination_number": 4.26, "oxygen_bond_angstrom": 2.411, "share_of_its_oxygens_on_Si": 0.57, "share_of_its_oxygens_on_Hf": 0.46}}, "Si_O_Si_bridges": 39, "oxygens_on_one_Si": 18, "O_O_bonds": 0}, "structure_from_the_learned_potentials": {"cell_angstrom": [10.5, 10.5, 30.0], "elements": "O Si Si O O Si Si O O Si O O O O O O Si Si O O O O O Si O O O O O Si O O Si Si Si O O O O O Si O Si O O Si O Si O O O O O O Si Si Si O Si O Si O O O O O Si Si Si O O O O O O O Hf O O Hf Hf O Hf O Hf O O Hf O O O Hf O O Hf O Hf O O Hf O O O O Hf O O O Hf Hf O O O Hf O Hf O Hf O O O Hf O Hf O Hf O O O Hf O O Hf O O Hf O Hf O O O Hf O O O La La La O O O O La Na La O O O Na O Na La O Na O O Na Na", "tags": "011101101001001000001100111100000101100011010011010001100011010011011000122121121211212112122221111211222212211222212111211221121211122122112122111111111111111111111111", "positions_angstrom": [[3.617, 1.126, 7.501], [1.575, 1.642, 10.945], [8.266, 1.163, 12.026], [8.431, 1.361, 10.413], [2.63, 7.328, 5.675], [8.687, 8.658, 12.104], [0.507, 4.408, 15.639], [6.095, 4.151, 5.912], [7.901, 10.055, 12.051], [1.507, 3.139, 6.297], [9.418, 0.23, 6.128], [0.339, 6.528, 11.015], [2.141, 4.634, 6.058], [0.182, 6.115, 6.12], [5.952, 2.911, 10.313], [10.441, 2.784, 5.965], [6.279, 2.517, 6.102], [1.749, 6.162, 6.451], [7.219, 9.412, 6.98], [8.988, 1.961, 8.051], [1.83, 8.338, 10.043], [4.71, 1.042, 12.025], [2.459, 2.173, 5.401], [8.832, 9.543, 7.081], [4.921, 3.725, 12.5], [7.067, 2.188, 12.447], [6.888, 7.575, 15.793], [0.927, 5.457, 16.85], [9.32, 8.074, 6.685], [2.61, 7.685, 8.77], [4.846, 8.746, 6.441], [6.202, 2.205, 7.701], [6.778, 5.261, 6.902], [7.275, 8.781, 14.76], [9.443, 6.507, 7.056], [0.408, 1.157, 9.843], [8.383, 7.514, 10.965], [1.699, 2.822, 7.892], [9.465, 6.393, 8.688], [7.808, 2.2, 5.65], [0.762, 7.059, 17.186], [5.72, 6.188, 10.833], [3.26, 8.761, 6.218], [8.897, 4.906, 10.839], [5.09, 1.649, 5.385], [9.194, 1.832, 6.427], [10.277, 3.075, 16.317], [1.099, 7.939, 11.447], [9.324, 9.931, 8.58], [8.176, 8.046, 13.549], [3.969, 6.852, 9.084], [2.619, 8.9, 7.696], [6.53, 4.688, 8.402], [1.837, 0.623, 12.159], [5.528, 2.362, 11.849], [3.077, 2.262, 8.528], [6.088, 8.315, 7.348], [6.265, 6.781, 6.857], [9.353, 6.337, 10.319], [7.962, 0.872, 17.948], [3.602, 1.123, 5.87], [1.267, 3.135, 11.431], [8.343, 5.433, 6.557], [1.749, 6.509, 8.058], [9.514, 1.496, 12.943], [9.897, 5.146, 14.719], [5.746, 3.326, 8.779], [9.433, 0.91, 9.253], [5.145, 7.504, 10.119], [5.972, 8.356, 8.98], [3.092, 10.142, 5.368], [4.138, 3.494, 8.628], [5.554, 4.43, 19.613], [0.41, 7.749, 22.609], [0.458, 9.5, 24.564], [6.86, 9.6, 20.804], [1.824, 9.499, 23.089], [8.262, 9.765, 15.634], [5.918, 9.574, 14.438], [7.073, 2.492, 23.107], [7.083, 7.712, 19.874], [5.662, 0.747, 22.619], [2.171, 10.005, 16.835], [4.17, 9.374, 16.943], [9.665, 4.243, 24.199], [1.277, 6.012, 20.982], [8.517, 9.496, 24.629], [7.525, 4.482, 19.691], [6.928, 8.982, 18.142], [8.184, 4.242, 22.82], [5.625, 2.399, 15.151], [7.073, 5.993, 23.107], [3.26, 9.497, 24.623], [8.519, 5.996, 24.629], [1.824, 2.498, 23.086], [2.75, 4.281, 19.412], [0.979, 4.123, 20.37], [1.047, 2.444, 18.734], [9.712, 7.531, 16.875], [7.076, 9.494, 23.103], [5.133, 1.296, 19.044], [1.405, 9.386, 20.896], [5.703, 2.492, 24.579], [5.657, 4.242, 22.621], [1.823, 5.999, 23.089], [2.939, 7.749, 22.805], [4.556, 6.158, 16.734], [8.188, 7.744, 22.815], [9.663, 7.745, 24.199], [3.167, 2.194, 18.375], [7.452, 6.075, 20.988], [5.659, 7.738, 22.62], [8.518, 2.492, 24.632], [9.665, 0.746, 24.198], [5.704, 5.99, 24.58], [8.929, 9.352, 17.506], [0.408, 4.247, 22.607], [0.899, 0.784, 20.241], [1.9, 10.243, 14.869], [7.4, 6.204, 18.431], [0.46, 2.498, 24.564], [9.519, 2.381, 18.128], [1.853, 2.392, 21.04], [4.406, 4.246, 24.201], [5.702, 9.494, 24.57], [0.343, 7.759, 20.48], [9.654, 4.029, 19.608], [2.941, 0.746, 22.803], [7.171, 2.577, 20.78], [4.406, 7.745, 24.201], [2.451, 0.278, 18.944], [10.308, 8.863, 11.999], [6.975, 0.873, 19.804], [2.937, 4.251, 22.805], [0.459, 5.996, 24.565], [5.404, 7.889, 17.201], [0.412, 0.752, 22.607], [4.408, 0.745, 24.199], [0.145, 10.367, 17.437], [9.121, 8.323, 19.604], [8.19, 0.745, 22.812], [4.24, 5.285, 18.552], [3.261, 2.497, 24.616], [3.26, 5.999, 24.62], [1.154, 7.288, 18.736], [6.979, 5.048, 12.298], [4.412, 4.168, 15.008], [7.993, 5.435, 16.192], [5.035, 7.337, 19.163], [1.743, 8.006, 16.348], [6.54, 5.136, 14.494], [9.516, 1.105, 19.855], [0.923, 1.625, 14.103], [10.334, 3.634, 9.564], [5.849, 0.806, 16.4], [2.898, 1.654, 9.975], [7.887, 3.563, 17.862], [4.592, 8.536, 11.184], [3.666, 4.752, 10.772], [3.033, 1.397, 16.616], [0.364, 4.77, 12.617], [3.798, 9.688, 12.896], [1.756, 3.888, 14.747], [4.563, 3.099, 21.083], [2.09, 7.826, 12.665], [4.189, 3.643, 17.371], [0.664, 8.288, 14.382], [3.966, 9.388, 20.082]]}, "structure_after_r2SCAN": {"cell_angstrom": [10.5, 10.5, 30.0], "elements": "O Si Si O O Si Si O O Si O O O O O O Si Si O O O O O Si O O O O O Si O O Si Si Si O O O O O Si O Si O O Si O Si O O O O O O Si Si Si O Si O Si O O O O O Si Si Si O O O O O O O Hf O O Hf Hf O Hf O Hf O O Hf O O O Hf O O Hf O Hf O O Hf O O O O Hf O O O Hf Hf O O O Hf O Hf O Hf O O O Hf O Hf O Hf O O O Hf O O Hf O O Hf O Hf O O O Hf O O O La La La O O O O La Na La O O O Na O Na La O Na O O Na Na", "tags": "011101101001001000001100111100000101100011010011010001100011010011011000122121121211212112122221111211222212211222212111211221121211122122112122111111111111111111111111", "positions_angstrom": [[3.617, 1.126, 7.501], [1.565, 1.475, 10.92], [8.234, 1.028, 12.034], [8.565, 1.38, 10.467], [2.63, 7.328, 5.675], [8.65, 8.57, 11.987], [0.651, 4.232, 15.527], [6.095, 4.151, 5.912], [7.823, 9.939, 11.889], [1.507, 3.139, 6.297], [9.418, 0.23, 6.128], [0.355, 6.478, 10.981], [2.141, 4.634, 6.058], [0.182, 6.115, 6.12], [5.992, 2.884, 10.292], [10.441, 2.784, 5.965], [6.279, 2.517, 6.102], [1.749, 6.162, 6.451], [7.219, 9.412, 6.98], [8.988, 1.961, 8.051], [1.817, 8.33, 10.03], [4.701, 0.925, 11.847], [2.459, 2.173, 5.401], [8.832, 9.543, 7.081], [4.887, 3.629, 12.42], [7.04, 2.074, 12.405], [6.935, 7.245, 15.619], [1.109, 5.254, 16.734], [9.32, 8.074, 6.685], [2.61, 7.685, 8.77], [4.846, 8.746, 6.441], [6.202, 2.205, 7.701], [6.778, 5.261, 6.902], [7.329, 8.515, 14.677], [9.443, 6.507, 7.056], [0.48, 1.082, 9.719], [8.371, 7.45, 10.84], [1.699, 2.822, 7.892], [9.465, 6.393, 8.688], [7.808, 2.2, 5.65], [0.927, 6.869, 16.986], [5.76, 6.135, 10.778], [3.26, 8.761, 6.218], [8.924, 4.842, 10.818], [5.09, 1.649, 5.385], [9.194, 1.832, 6.427], [10.395, 2.904, 16.184], [1.091, 7.904, 11.427], [9.324, 9.931, 8.58], [8.15, 7.862, 13.382], [3.969, 6.852, 9.084], [2.619, 8.9, 7.696], [6.53, 4.688, 8.402], [1.843, 0.357, 12.025], [5.507, 2.255, 11.796], [3.077, 2.262, 8.528], [6.088, 8.315, 7.348], [6.265, 6.781, 6.857], [9.372, 6.275, 10.295], [8.064, 0.551, 17.801], [3.602, 1.123, 5.87], [1.096, 2.838, 11.631], [8.343, 5.433, 6.557], [1.749, 6.509, 8.058], [9.397, 1.206, 13.084], [10.056, 4.997, 14.612], [5.746, 3.326, 8.779], [9.459, 0.897, 9.237], [5.169, 7.47, 10.111], [5.972, 8.356, 8.98], [3.092, 10.142, 5.368], [4.138, 3.494, 8.628], [5.669, 4.154, 19.594], [0.661, 7.409, 22.374], [0.71, 9.16, 24.329], [7.085, 9.244, 20.63], [2.075, 9.158, 22.854], [8.39, 9.427, 15.515], [5.974, 9.335, 14.422], [7.324, 2.152, 22.873], [7.198, 7.37, 19.696], [5.913, 0.406, 22.384], [2.253, 9.801, 16.699], [4.253, 9.143, 16.83], [9.916, 3.903, 23.965], [1.452, 5.686, 20.71], [8.768, 9.156, 24.394], [7.64, 4.14, 19.512], [7.035, 8.64, 17.966], [8.436, 3.902, 22.586], [5.275, 1.858, 14.757], [7.324, 5.653, 22.872], [3.511, 9.156, 24.389], [8.77, 5.656, 24.394], [2.075, 2.158, 22.852], [2.848, 3.967, 19.095], [1.111, 3.788, 20.148], [1.129, 2.134, 18.59], [9.857, 7.277, 16.712], [7.327, 9.154, 22.868], [5.276, 0.945, 18.964], [1.567, 9.068, 20.68], [5.954, 2.152, 24.345], [5.909, 3.901, 22.386], [2.074, 5.658, 22.854], [3.19, 7.409, 22.57], [4.596, 5.876, 16.588], [8.439, 7.404, 22.581], [9.914, 7.405, 23.964], [3.289, 1.928, 18.283], [7.704, 5.747, 20.774], [5.91, 7.397, 22.386], [8.769, 2.152, 24.398], [9.916, 0.405, 23.963], [5.955, 5.65, 24.345], [9.039, 9.063, 17.4], [0.659, 3.907, 22.373], [1.012, 0.466, 20.08], [1.964, 10.135, 14.748], [7.466, 5.846, 18.247], [0.711, 2.158, 24.33], [9.641, 2.053, 17.956], [2.081, 2.072, 20.801], [4.657, 3.906, 23.966], [5.954, 9.154, 24.335], [0.509, 7.441, 20.256], [9.766, 3.699, 19.431], [3.193, 0.406, 22.568], [7.344, 2.247, 20.603], [4.658, 7.405, 23.966], [2.577, 0.012, 18.773], [10.268, 8.804, 11.932], [7.155, 0.527, 19.665], [3.188, 3.91, 22.57], [0.71, 5.656, 24.331], [5.46, 7.612, 17.029], [0.664, 0.412, 22.372], [4.659, 0.405, 23.965], [0.226, 10.16, 17.31], [9.266, 7.975, 19.384], [8.441, 0.404, 22.578], [4.422, 4.956, 18.4], [3.512, 2.157, 24.381], [3.512, 5.659, 24.386], [1.375, 7.165, 18.512], [7.008, 4.911, 12.241], [4.446, 3.868, 14.918], [8.155, 5.135, 16.083], [5.165, 7.032, 18.991], [1.845, 7.827, 16.095], [6.659, 4.712, 14.443], [9.616, 0.777, 19.718], [0.935, 1.506, 13.971], [10.297, 3.49, 9.731], [5.863, 0.613, 16.296], [2.892, 1.751, 10.005], [7.985, 3.218, 17.683], [4.608, 8.442, 11.216], [3.824, 4.813, 10.687], [3.084, 1.209, 16.519], [0.624, 4.805, 12.612], [3.84, 9.623, 12.93], [1.893, 3.716, 14.625], [4.873, 2.573, 20.913], [2.063, 7.733, 12.649], [4.559, 3.26, 17.288], [0.548, 8.291, 14.306], [4.126, 9.157, 19.765]]}, "run_times": ["melt and quench of 2 cells with the learned potential PET-MAD, 64 runs (168 atoms): 3,001 to 10,819 s each on 4 vCPUs (AMD EPYC, Intel Xeon).", "r²SCAN relaxation, 126 runs (168 atoms): 140 to 1,086 s each on 16 vCPUs (AMD EPYC, Intel Xeon).", "HSE06 single point, 4 runs (168 atoms): 629 to 934 s each on 16 vCPUs (AMD EPYC, Intel Xeon)."]}